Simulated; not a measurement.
{"formula": "La2Pd2Ag3", "space_group": "C2/m", "property": "plasma frequency and Fermi velocity", "method": {"name": "r²SCAN", "program": "The DFT code and BoltzTraP2 26.3.1", "known_error": "In our tests on 28 metals, its plasma frequencies missed the measured ones by 13% in the median and were mostly too high, most of all in the magnets Fe and FeSn, at 1.7 and 2.6 times the measured."}, "notes": ["BoltzTraP2 interpolated the bands from 988 irreducible k-points. The sums over the Fermi surface are at 300 K, without spin–orbit coupling. The plasma frequency is Drude's, unscreened. All electrons are taken to have one mean free path λ, which isn't calculated. Correlations that make electrons heavier are left out."], "values": {"plasma_frequency_eV": 3.6, "rms_fermi_velocity_1e5_m_per_s": 5.19, "resistivity_times_mean_free_path_1e-16_ohm_m2": 20.6, "lowest_plasma_frequency_eV": 2.75, "highest_plasma_frequency_eV": 4.19, "resistivity_times_mean_free_path_along_best_axis_1e-16_ohm_m2": 15.9, "resistivity_times_mean_free_path_along_worst_axis_1e-16_ohm_m2": 33.1}, "structure": {"cell": {"a": 10.08, "b": 4.303, "c": 7.207, "beta": 98.27}, "sites": [["La", "4i", 0.3816, 0, 0.6708], ["Pd", "4i", 0.0962, 0, 0.6539], ["Ag", "2a", 0, 0, 0], ["Ag", "4i", 0.3063, 0, 0.1116]], "relaxed_in": "r²SCAN", "starting_structure": "a calculated one from the Alexandria database"}, "ground_state": {"method": "r²SCAN", "program": "dft", "energy_above_hull_meV_per_atom": 36, "magnetic_order": "none"}, "notes_on_the_results": {"notes": ["The plasma frequency is 4.19 eV along b, 3.71 at 2° from c and 2.75 at 2° from the normal to the bc plane, with a root mean square of 3.60. On their own k-mesh, these sums have 0.41 states per eV and atom at the Fermi level.", "The resistivity times λ is 15.9 × 10⁻¹⁶ Ω m² along b, 18.9 at 3° from c and 33.1 at 3° from the normal to the bc plane, with a harmonic mean of 20.6."]}, "run_times": {"this_property": ["r²SCAN single point with band energies, 5 runs (7 atoms, 300 k-points): from 11 s (bands at 164 k-points) to 21 s (bands at 988 k-points) on 16 vCPUs (AMD EPYC), summing to 82 s.", "BoltzTraP2, band interpolation and Boltzmann transport, 3 runs (7 atoms, 4 bands): from 4 s (164 irreducible k-points) to 7 s (988 irreducible k-points) on 4 vCPUs (AMD EPYC), summing to 16 s.", "Together these used 23 vCPU-minutes."]}}